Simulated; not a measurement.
{"subject": "a clean grain boundary", "material": "Nb (bcc)", "boundary": "Σ5 (430)/(100)[001] asymmetric tilt boundary", "method": "Plane-wave PAW DFT in our DFT code, at 0 K, without vibrations or spin–orbit coupling. The cell is a periodic bicrystal of 79 atoms, with two equivalent boundaries about 13 Å apart. r²SCAN relaxed its atoms (to 0.01 eV/Å, from a shaken start in place of the program's test for saddles) and its third vector, with the other two held at r²SCAN's bulk lattice. The boundary's energy is the bicrystal's excess over the perfect crystal, on the same k-points in the plane. The work of separation is the energy to part one boundary into two faces in the same repeat, so it has no plastic work and no larger reconstruction. The faces are as the cut leaves them, and may keep part of the boundary. r²SCAN relaxed the faces on a coarser mesh, and their energy is on the bicrystal's. The values in PBEsol and RPBE are single points on r²SCAN's structures, scaled evenly to each method's own bulk volume. The bicrystal's mesh has 64 k-points, a Gaussian smearing of 0.15 eV is extrapolated to none, and the smooth cutoff's middle is 450 eV in r²SCAN, 450 eV in PBEsol and 450 eV in RPBE. The search for lower electronic states was on for these energies.", "search": "Potentials only proposed the structures. 1,094 trials, many with annealing, varied the grains' slide and the boundary's number of atoms, in repeats of up to 2 coincidence cells. Most ran on the learned potential NEP89, and the learned potential PET-MAD ranked the best. The first two searches, which were independent, ended on the same energy. r²SCAN relaxed 5 candidates, and this is the lowest that ended soundly, or the simplest within 0.003 J/m² plus 0.7% of it. The cut is the weakest that the potential found among 70 flat and wavy ones, with the two weakest compared in r²SCAN.", "lab_check": "This sort missed its lab check, of clean boundaries in metals. The median of three of our higher-energy boundaries stood for a polycrystal. The energies were measured hot, and ours are at 0 K. Works of separation are unchecked.", "our_tests": "These are of samples from all our crystals. Of 62 boundaries searched again, about three times as long and from other seeds, 4 fell by 3 to 5% in energy and no other by over 1%. In 30, grains 1.7 times as thick changed the energy by 1.3% on average (at most 6.5%), and the excess volume by 0.03 Å (10% of its mean). Relaxing 13 again, with no symmetry and the program's own tolerances and test for saddles, left 12 within 0.5%, while one grain of the other transformed. On six, VASP's r²SCAN was within 3% of our DFT code's in the work of separation, and in the energy within 4%, or 0.003 J/m² for a twin of 0.02.", "doubts": ["Some of these results are doubtful; see the notes after them."], "geometry": {"disorientation_deg": 36.9, "lower_grain's_directions": {"x": "[001]", "y": "[3-40]"}, "r²SCAN_lattice_constants_A": [3.303, 3.303, 3.303], "in_series": ["the misorientation of the (310) twin, on other planes through [001], at 18.4° (the plane's inclination to (310))"]}, "boundary_energy_J_m2": {"r²SCAN": 1.269, "PBEsol": 1.34, "RPBE": 1.224}, "work_of_separation_J_m2": {"r²SCAN": 3.56, "PBEsol": 3.79, "RPBE": 3.03}, "agreement": "The methods agree on the sign of the boundary's energy, and span 9% of r²SCAN's value. The methods agree on the sign of the work of separation, and span 21% of r²SCAN's value.", "r²SCAN_plain_faces": {"about": "r²SCAN relaxed the perfect crystal's slab, 14 Å thick or more and in its smallest repeat, at the flat cut on this plane that the potential found weakest. Where the grains' planes differ, it's the mean of their two slabs. The work to those faces is the work of that cleaving less the boundary's energy.", "work_of_cleaving_the_perfect_crystal_J_m2": 4.74, "work_of_separation_to_those_faces_J_m2": 3.47}, "r²SCAN_form": {"about": "A bond joins atoms within 3.99 Å. An atom is disturbed if its nearest shells, of twelve or more atoms, lie, as a root mean square, over a tenth of the shortest bond from their places in either grain. A hole's radius is the distance from its middle to the nearest nucleus. Counts are for one boundary.", "excess_volume_A3_per_A2": 0.2, "repeat_in_coincidence_cells": 1, "repeat's_area_A2": 54.6, "the_boundary's_plane_is": "no mirror or glide plane", "disturbed_atoms_per_nm2": 25.7, "net_bonds_missing_per_nm2": 5.5, "bonds_cut_in_separation_per_nm2": 51.3, "shortest_distances_A": {"bicrystal": {"Nb–Nb": 2.49}, "bulk": {"Nb–Nb": 2.86}}, "roomiest_hole's_radius_A": {"bicrystal": 2.21, "bulk": 1.85}}, "r²SCAN_sites": {"about": "The 12 most disturbed of the boundary's unlike sites, and then the bulk's.", "columns": ["element", "height_over_the_boundary_A", "in_each_repeat", "bonds", "shortest_bond_A", "mean_bond_A", "voronoi_volume_A3", "bader_charge_e"], "rows": [["Nb", 0.26, 1, 14, 2.62, 3.16, 20.0, 0.04], ["Nb", -0.02, 1, 15, 2.67, 3.16, 19.4, 0.12], ["Nb", -1.3, 1, 15, 2.73, 3.17, 19.2, 0.03], ["Nb", -0.71, 1, 11, 2.49, 2.92, 17.3, -0.33], ["Nb", 0.72, 1, 13, 2.54, 3.01, 17.5, -0.14], ["Nb", 0.64, 1, 13, 2.7, 3.08, 19.2, -0.03], ["Nb", -1.28, 1, 13, 2.54, 3.01, 17.6, -0.12], ["Nb", -1.78, 1, 13, 2.7, 3.06, 18.8, -0.04], ["Nb", -0.47, 1, 16, 2.76, 3.23, 20.1, 0.15], ["Nb", 2.09, 1, 13, 2.62, 3.02, 17.9, -0.08], ["Nb", 1.86, 1, 14, 2.74, 3.1, 19.1, 0.05], ["Nb", 1.78, 1, 14, 2.49, 3.16, 20.1, 0.09], ["Nb", "bulk", null, 14, 2.86, 3.05, 18.0, 0.0]]}, "r²SCAN_other_forms": [{"repeat_in_coincidence_cells": 1, "boundary_energy_J_m2": 1.27, "excess_volume_A3_per_A2": 0.2}, {"repeat_in_coincidence_cells": 1, "boundary_energy_J_m2": 1.287, "excess_volume_A3_per_A2": 0.2}], "r²SCAN_structure": {"about": "The relaxed bicrystal, in Cartesian Å. One boundary lies at z = 13.25, and the other at about -1.", "cell": [[3.303, 0.0, 0.0], [0.0, 16.517, 0.0], [-0.529, 1.371, 26.494]], "atoms": ["Nb 3.14 16.02 0.37", "Nb 2.03 2.06 0.39", "Nb 0.00 4.42 0.87", "Nb 1.67 6.67 1.23", "Nb 3.25 8.93 1.50", "Nb 1.52 11.23 1.95", "Nb 3.18 13.54 2.18", "Nb 1.62 15.82 2.57", "Nb 0.09 1.66 2.80", "Nb 1.71 3.95 3.17", "Nb -0.02 6.27 3.52", "Nb 1.61 8.59 3.88", "Nb -0.06 10.92 4.22", "Nb 1.61 13.22 4.57", "Nb -0.01 15.50 4.84", "Nb 1.68 1.31 5.15", "Nb 0.02 3.61 5.45", "Nb 1.66 5.95 5.82", "Nb 0.00 8.26 6.17", "Nb 1.64 10.57 6.52", "Nb -0.02 12.90 6.89", "Nb 1.63 15.21 7.19", "Nb 0.01 1.01 7.50", "Nb 1.69 3.30 7.77", "Nb 0.06 5.60 8.11", "Nb 1.70 7.93 8.46", "Nb 0.02 10.25 8.82", "Nb 1.59 12.56 9.17", "Nb -0.09 14.86 9.54", "Nb 1.68 0.70 9.76", "Nb 0.12 2.98 10.16", "Nb 1.79 5.29 10.38", "Nb 0.06 7.59 10.83", "Nb 1.64 9.85 11.11", "Nb 0.00 12.09 11.47", "Nb 1.28 14.46 11.95", "Nb 0.17 17.02 11.97", "Nb 0.21 4.90 12.54", "Nb 1.92 2.66 12.78", "Nb 1.81 7.13 13.22", "Nb 2.84 9.73 13.50", "Nb 2.34 12.84 13.88", "Nb 2.20 16.11 13.97", "Nb 0.39 4.87 15.03", "Nb 0.44 1.54 15.10", "Nb 0.59 8.19 15.34", "Nb 0.71 11.36 15.50", "Nb 0.64 14.62 15.58", "Nb 2.10 3.16 16.64", "Nb 2.11 6.45 16.75", "Nb 2.28 9.79 17.04", "Nb 2.21 16.40 17.04", "Nb 2.29 13.09 17.22", "Nb 0.46 4.80 18.27", "Nb 0.52 1.53 18.47", "Nb 0.54 8.09 18.52", "Nb 0.62 11.44 18.78", "Nb 0.62 14.74 18.86", "Nb 2.16 3.14 19.97", "Nb 2.15 6.44 20.05", "Nb 2.23 9.80 20.32", "Nb 2.25 16.36 20.36", "Nb 2.31 13.09 20.57", "Nb 0.49 4.79 21.62", "Nb 0.56 1.49 21.79", "Nb 0.49 8.10 21.79", "Nb 0.66 11.44 22.08", "Nb 0.68 14.73 22.19", "Nb 2.13 3.27 23.25", "Nb 2.07 6.52 23.33", "Nb 2.19 9.70 23.49", "Nb 2.33 16.35 23.73", "Nb 2.39 13.02 23.81", "Nb 0.57 1.78 24.86", "Nb 0.43 5.05 24.95", "Nb -0.06 8.16 25.33", "Nb 0.97 10.76 25.61", "Nb 0.86 15.23 26.06", "Nb 2.56 12.99 26.29"]}, "notes_on_the_results": {"doubts": ["The grains are distorted even in their middles (an atom's neighbours lie up to 0.22 Å from their places), so the two boundaries interact. ", "Its other forms may differ from it only in their grains' thickness."]}, "run_times": ["search for the boundary's low forms, on the learned potential NEP89 (in LAMMPS) and the learned potential PET-MAD, 2 runs: 393 to 401 s each on 16 vCPUs (AMD EPYC, Intel Xeon).", "r²SCAN relaxation of the bulk, in our DFT code (1 atoms): 16 s on 16 vCPUs (AMD EPYC).", "r²SCAN relaxation of one form of the boundary, with single points of it and of the perfect crystal, in our DFT code, 4 runs (80 to 162 atoms): 40 to 51 s each on one H100.", "r²SCAN relaxation of one form of the boundary, with single points of it and of the perfect crystal, in our DFT code (79 atoms): 1,271 s on 16 vCPUs (Intel Xeon).", "r²SCAN single points of the bicrystal and the perfect crystal, in our DFT code, 3 runs (79 to 85 atoms): 49 to 60 s each on one H100.", "search for the weakest cut, on the learned potential PET-MAD (79 atoms): 52 s on 16 vCPUs (Intel Xeon).", "r²SCAN relaxation and single point of the cleaved cell, in our DFT code (79 atoms): 4,291 s on 16 vCPUs (Intel Xeon).", "r²SCAN relaxation and single point of the cleaved cell, in our DFT code, 2 runs (43 to 79 atoms): 42 to 68 s each on one H100.", "PBEsol relaxation of the bulk, in our DFT code (1 atoms): 12 s on 16 vCPUs (AMD EPYC).", "PBEsol single points of the bicrystal and the perfect crystal, in our DFT code (79 atoms): 29 s on one H100.", "PBEsol single point of the cleaved cell, in our DFT code (79 atoms): 27 s on one H100.", "RPBE relaxation of the bulk, in our DFT code (1 atoms): 12 s on 16 vCPUs (AMD EPYC).", "RPBE single points of the bicrystal and the perfect crystal, in our DFT code (79 atoms): 29 s on one H100.", "RPBE single point of the cleaved cell, in our DFT code (79 atoms): 28 s on one H100.", "search for the perfect crystal's weakest flat cut, on the learned potential PET-MAD (43 atoms): 27 s on 8 vCPUs (AMD EPYC).", "r²SCAN relaxation and single point of the cleaved cell, in our DFT code (9 atoms): 274 s on 8 vCPUs (Intel Xeon)."]}